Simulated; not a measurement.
{"formula": "Cu2BeSiS4", "space_group": "I-42m", "property": "doping limits", "method": {"name": "r²SCAN supercells of the charged native defects, at one k-point, corrected for their size, and set against HSE06's band edges", "program": "VASP 6.6.1, with our DFT code for the band edges and the permittivity, and pydefect 0.10.1 for the correction", "known_error": "Where two crystals' limits differed by 0.75 eV or more, the one with the lower value had reached the higher measured carrier density in 26 of 26 p-type pairs, mostly against three oxides, and 36 of 47 n-type ones, and in wide gaps the limits can be too hopeful by 0.7 eV or more."}, "notes": ["The limits are from vacancies of Cu, Be, Si and S; the vacancy of a whole SiS₄ ion; interstitial Cu, Be, Si and S; the antisites S on Cu, S on Be, S on Si, Cu on S, Be on S, Be on Cu, Si on Cu, Si on Be, Cu on Be, Cu on Si, Be on Si and Si on S. Net charges are in brackets, with any spin. With its electrons paired, each is taken at its usual charges, or, if it has none, at growing charges of both signs, up to one that is too great for it, and beyond 4 only as far as its ions' full charges lead. Unpaired electrons are tried where one of those states has a level for them. A listed state needn't be the defect's stable one anywhere in the gap, and at a high charge may include carriers that the host traps beside it. No molecular ion was calculated as an interstitial. The supercell has 48 atoms, and its images lie 9.5 Å apart. There, at one mean-value k-point, away from Γ, VASP relaxed 72 defect structures with PBEsol, and then, with r²SCAN, each defect's best at each charge that it held. A relaxation stops, often at its first step in the second functional, once it is predicted to gain under 4 meV more in the first or 8 meV in the second, and that gain is counted. One that runs out of steps may have up to 50 meV left. The size correction (after Kumagai and Oba) uses a static permittivity of 8.3 to 8.8 by axis.", "A limit is the Fermi level at which the first of these native defects costs nothing, and says nothing of whether a dopant dissolves or is shallow.", "The remaining notes are on the crystal's structure and ground state.", "r²SCAN puts Cu's and Ag's filled d levels too high, so such a compound's gap is typically 0.6 to 1.1 eV too narrow, and can close."], "caution": "The crystal's structure or ground state is in some doubt; see the notes after the results.", "values": {"host_band_gap_eV": 2.71, "p_type_limit_above_valence_band_eV": 0.17, "n_type_limit_below_conduction_band_eV": 1.88, "growth_for_these_limits": "the only one that competing phases leave"}, "structure": {"cell": {"a": 5.005, "c": 10.596}, "sites": [["Cu", "4d", 0, 0.5, 0.25], ["Be", "2a", 0, 0, 0], ["Si", "2b", 0, 0, 0.5], ["S", "8i", 0.2493, 0.2493, 0.1158]], "relaxed_in": "r²SCAN", "starting_structure": "a calculated one, made by putting other elements into a structure from the Materials Project or the Crystallography Open Database and relaxing it with the learned potential PET-OMat"}, "ground_state": {"method": "r²SCAN", "program": "our DFT code", "energy_above_hull_meV_per_atom": 35, "magnetic_order": "none"}, "notes_on_the_results": {"notes": ["Aligned by the mean electrostatic potential, HSE06's valence-band top lies 0.72 eV below r²SCAN's, and its conduction-band bottom 0.12 eV above r²SCAN's, whose gap is 1.88 eV with the supercell's settings. HSE06 can make a gap this wide too narrow, and both limits too hopeful. In our tests the limits were up to 0.7 eV too hopeful in main-group oxides and nitrides, and the gaps fell shortest in salts, while those of titanates and a tantalate were about right. The chemical potentials are bounded by the crystal's competing phases, calculated in our DFT code with r²SCAN at 0 K. Any lower form of its own formula is ignored. These energies put the crystal 20 meV per atom above its competing phases of other formulas, which is within the functional's error, so it is taken as level with them, which narrows the chemical potentials' range or fixes them.", "p-type limit: 0.17 eV, counted from the valence-band top into the gap. With the Fermi level there, Be on Cu (+) costs nothing. By HSE06's edges that is too near the edge to tell whether p-type doping is hindered. This is with chemical potentials, counted from the elements at 0 K, of −0.03 eV for Cu, −1.44 eV for Be, −0.28 eV for Si and −1.00 eV for S, in equilibrium with solid BeS from the Materials Project, solid Cu₄Si from our own calculations, solid SiS₂ from the Materials Project and solid Cu₅Si₂S₇ (structure by analogy). The limit depends on how stable solid Cu₄Si and solid Cu₅Si₂S₇ really are, for which only a predicted structure was used.", "In that growth, with the Fermi level at the valence-band top, the formation energies, in the order in which the donors would pin it, are −0.17 eV for Be on Cu (+), 0.26 eV for Si on Be (2+), 1.37 eV for Si on Cu (3+), 1.71 eV for the S vacancy (2+), 0.98 eV for interstitial Cu (+), 2.00 eV for Si on Cu (2+, spin 1/2), 4.13 eV for the SiS₄ vacancy (4+), 2.09 eV for interstitial Be (2+), 1.22 eV for Si on Be (+, spin 1/2), 3.26 eV for Be on S (2+), 3.49 eV for interstitial Si (2+), 1.87 eV for Cu on S (+), 2.51 eV for the S vacancy (+, spin 1/2), 3.23 eV for interstitial Be (+, spin 1/2), 3.43 eV for S on Be (+, spin 1/2), 3.57 eV for S on Cu (+), 4.27 eV for interstitial Si (+, spin 1/2), 4.46 eV for Be on S (+, spin 1/2) and 5.30 eV for S on Si (+, spin 1/2). Be on Cu (+) has 4 S at 2.15 Å, where Cu had 4 S at 2.27 Å.", "n-type limit: 1.88 eV, counted from the conduction-band bottom into the gap. With the Fermi level there, Cu on Be (−) costs nothing. This is in the same growth. The limit depends on how stable solid Cu₄Si and solid Cu₅Si₂S₇ really are, for which only a predicted structure was used.", "In that growth, with the Fermi level at the conduction-band bottom, the formation energies, in the order in which the acceptors would pin it, are −1.88 eV for Cu on Be (−), −1.49 eV for the Cu vacancy (−), −2.60 eV for the Be vacancy (2−), −2.11 eV for Be on Si (2−), −1.04 eV for the Be vacancy (−, spin 1/2), −1.35 eV for Cu on Si (2−, spin 1/2), −0.67 eV for Be on Si (−, spin 1/2), −1.87 eV for Cu on Si (3−), −0.61 eV for the Si vacancy (4−), −0.35 eV for the Si vacancy (3−, spin 1/2), 0.27 eV for the S vacancy (2−), 1.58 eV for S on Be (4−), 0.88 eV for S on Be (2−), 1.36 eV for S on Be (3−, spin 1/2), 1.30 eV for Si on S (2−), 3.35 eV for Be on S (4−), 2.55 eV for Cu on S (3−), 0.91 eV for the S vacancy (−, spin 1/2), 2.32 eV for interstitial S (2−), 2.37 eV for Cu on S (2−, spin 1/2), 1.32 eV for Si on S (−, spin 1/2), 3.25 eV for Be on S (2−), 1.94 eV for Cu on S (−), 2.08 eV for S on Be (−, spin 1/2), 3.11 eV for interstitial S (−, spin 1/2) and 3.50 eV for Be on S (−, spin 1/2). Where a defect costs more at a greater charge, by these energies it never takes that charge with the Fermi level in the gap. Cu on Be (−) has 4 S at 2.28 Å, where Be had 4 S at 2.15 Å.", "Interstitial Si (4+), interstitial Si (3+), S on Cu (3+), S on Cu (2+), S on Be (2+), S on Si (2+), Cu on S (3+), Cu on S (2+), Be on S (4+) and Be on S (3+) are left out, since each doesn't hold that charge here, and takes electrons from the valence band or from distant atoms. Be on S (3−) is left out, since it doesn't hold that charge here, and gives electrons to the conduction band or to distant atoms. Whether a defect holds a charge was tested only in PBEsol or r²SCAN, so a state that is left out might be held with the Fermi level between r²SCAN's band edge and HSE06's. The p-type limit lies beyond r²SCAN's own band edge, so such a state could pin the Fermi level sooner. A hole or an electron in a wide orbital that is made of a band's own states is taken to move with that band's edge from r²SCAN to HSE06. The formation energies above include that change, which is 0.72 eV for S on Si (+, spin 1/2).", "The remaining notes are on the crystal's structure and ground state.", "The crystal lies 35 meV per atom above another structure of this formula, one from our own calculations in space group I-4."]}, "run_times": {"this_property": ["Our DFT code, r²SCAN single point (8 atoms, 75 k-points): 7 s on 4 vCPUs (AMD EPYC).", "Our DFT code, HSE06 single point with band energies (8 atoms, 75 k-points, bands at 4 k-points): 46 s on 16 vCPUs (AMD EPYC).", "Our DFT code, r²SCAN single point with band energies (8 atoms, 147 k-points, bands at 4 k-points): 11 s on 4 vCPUs (AMD EPYC).", "Our DFT code, r²SCAN DFPT Γ-point phonons, permittivity and Born charges with their ground state (8 atoms, 128 k-points, further k-points of its own for the field's response): 20 s on 16 vCPUs (AMD EPYC).", "pydefect, finite-size charge corrections, 117 runs: 2 to 3 s each on 4 vCPUs, summing to 4.7 min.", "Its runs, timed or not, include those on the perfect crystal, and any on an element, but not those behind its hull of competing phases."]}}